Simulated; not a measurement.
{"formula": "La3Ru", "space_group": "Pnma", "property": "phonon-limited electrical resistivity", "method": {"name": "Harmonic phonons and their coupling to the electrons by linear response in r²SCAN, without spin–orbit coupling, and then the Boltzmann equation, whose result our own script scales to the converged plasma energy", "program": "dft", "known_error": "In our tests it gave 0.35 to 1.6 times the measured resistivities of 37 compounds, and typically 0.85 times."}, "notes": ["The mesh of phonons stands for a supercell 12 Å wide. The electrons' smearing of 0.4 eV, with which the phonons were calculated, can hide a weak charge-density wave. For the sums over the Fermi surface, the phonons and their coupling were interpolated onto a much denser mesh.", "The resistivity that is given without an axis is the inverse of the conductivity's mean over directions, the mean free path is a mean too, and the plasma energy a root mean square.", "In our tests on 20 superconductors, λ in r²SCAN was typically 1.5 times the value inferred from experiment."], "caution": "Some of these results are doubtful; see the notes after them.", "structure": {"cell": {"a": 7.256, "b": 10.032, "c": 6.846}, "sites": [["La", "4c", 0.0735, 0.25, 0.1301], ["La", "8d", 0.1567, 0.0652, 0.672], ["Ru", "4c", 0.3733, 0.25, 0.9517]], "relaxed_in": "r²SCAN", "starting_structure": "a calculated one from the Materials Project"}, "values": {"resistivity_300K_microohm_cm": 390, "resistivity_by_axis_300K_microohm_cm": {"a": 360, "b": 390, "c": 430}, "resistivity_rise_300K_percent_per_K": 0.34, "resistivity_77K_microohm_cm": 90, "resistivity_of_8nm_wire_along_best_of_three_axes_300K_microohm_cm": 390, "current_weighted_mean_free_path_300K_nm": 0.95, "drude_lifetime_300K_fs": 3.9, "electronic_thermal_conductivity_by_wiedemann_franz_300K_W_per_m_K": 1.9, "plasma_energy_eV": 1.8, "plasma_energy_by_axis_eV": {"a": 1.8, "b": 1.9, "c": 1.7}, "root_mean_square_fermi_speed_1e6_m_per_s": 0.19, "states_of_both_spins_at_fermi_level_per_eV_per_atom": 1.04, "electron_phonon_coupling_lambda": 1.17, "transport_electron_phonon_coupling": 1.14, "phonon_energy_below_which_half_of_the_transport_coupling_lies_meV": 6.5, "phonon_energy_below_which_half_of_the_resistivity_at_77K_lies_meV": 6.3}, "ground_state": {"method": "r²SCAN", "program": "dft", "energy_above_hull_meV_per_atom": 25, "magnetic_order": "none", "kind_of_order_is_decided_in_this_method": false}, "notes_on_the_results": {"notes": ["In μΩ cm, the resistivity is 1207 times the transport coupling, λ_tr, over the square of the plasma energy in eV, times 0.99 for how fully 300 K excites the phonons, and times 0.93 for the rest: the current favours the states that scatter least, and the bands change within kT of the Fermi level. The rise with temperature and the value at 77 K are by Ziman's formula, which at 77 K lay 10 to 80% above the full Boltzmann equation in our tests.", "The mean free path is so short that a real crystal's resistivity would begin to saturate, below the value given. The wire is a square one along a, the best of three directions at right angles, whose walls scatter every electron diffusely. Wires in other directions may differ: in our two tests on cubic metals, they gave up to 7% more in NiAl, and about twice as much in ReO₃.", "The mean free path isn't scaled to the converged plasma energy, and its convergence with the mesh for the Fermi surface wasn't checked. With an eighth of the points on the mesh for the Fermi surface, the resistivity comes out 1% higher, and the wire's differs by under 1%. The full mesh's density of states is within 3% of the converged one. The phonons' own mesh wasn't refined. At q = (0, 0.5, 0), q = (0, 0.5, 0.5), q = (0.5, 0, 0), q = (0.5, 0, 0.5), q = (0.5, 0.5, 0) and q = (0.5, 0.5, 0.5) in the reciprocal axes of the cell that is given, where a distortion would double the primitive cell, the phonons are merely interpolated, so an instability there could be missed."]}, "run_times": {"this_property": ["r²SCAN single point, 2 runs (16 atoms): 19 s (24 k-points) and 42 s (200 k-points) on 4 vCPUs.", "r²SCAN relaxation (16 atoms, 90 k-points, 2 steps): 55 s on 4 vCPUs (Intel Xeon Platinum 8488C).", "r²SCAN DFPT electron–phonon coupling with its ground state, Boltzmann resistivity and Eliashberg equations (16 atoms, 108 k-points, 4-point q-mesh, 2,048-point fine k- and q-mesh): 4.0 h on 60 vCPUs (Intel Xeon).", "Together these used 238 vCPU-hours."]}}